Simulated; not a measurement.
{"formula": "Nb2NiS4", "space_group": "C2/m", "property": "magnetic ground state among collinear orders", "method": {"name": "r²SCAN", "program": "dft", "known_error": "On metals of V to Ni other than oxides and halides in our tests, it told rightly whether a magnet has a net moment or is an antiferromagnet in 82 of 96, made strong magnets' net moments 14% too large on average, and gave moments to 13 of 22 that have no magnetic order. Its competing phases and elements may have used any of our builds. Put on one zero, their energies agreed within 0.13 meV per atom in nine of ten, but about one magnetic run in fifty ended in another state."}, "notes": ["The moments are spins alone, and a site's is that within a sphere whose radius is about 0.4 of its atom's shortest bond.", "A label such as S1 counts that element's sites, in the structure's order.", "Plain r²SCAN's moments in the antiferromagnetic metals that we tested were about right where the measured ones are large, but 1 to 2 μB too high where those are about 2 μB or less. Plain r²SCAN also gives moments, small or large, to many metals that have no magnetic order.", "Without a U, r²SCAN can turn an insulating sulfide or selenide with moments into a metal, as r²SCAN did GaV₄S₈ in our tests, though most such metals had no gap in HSE06 either."], "caution": "Some of these results are doubtful; see the notes after them.", "structure": {"cell": {"a": 12.847, "b": 3.398, "c": 6.039, "beta": 116.61}, "sites": [["Ni", "2a", 0, 0, 0], ["Nb", "4i", 0.2577, 0, 0.3093], ["S", "4i", 0.1036, 0, 0.4426], ["S", "4i", 0.3674, 0, 0.0244]], "relaxed_in": "r²SCAN", "starting_structure": "a calculated one from the Alexandria database"}, "values": {"magnetic_order": "antiferromagnetic", "kind_of_order_is_decided_in_this_method": true, "net_moment_μB_per_formula_unit": 0.0, "site_moments_μB": {"Ni": [1.12, -1.12], "Nb": [0.04, -0.04], "S1": [0.03, -0.03]}, "list_of_orders": [{"order": "the ground state's order (spins opposed in all of the Ni–Ni pairs at 3.40 Å, none at 6.01 Å and half at 6.65 Å)", "energy_meV_per_magnetic_atom": -28}, {"order": "spins opposed in all of the Ni–Ni pairs at 3.40 Å, half at 6.01 Å and half at 6.65 Å", "energy_meV_per_magnetic_atom": -24}, {"order": "spins opposed in all of the Ni–Ni pairs at 3.40 Å, all at 6.01 Å and half at 6.65 Å", "energy_meV_per_magnetic_atom": -19.3}, {"order": "spins opposed in half of the Ni–Ni pairs at 3.40 Å, none at 6.01 Å and 3/4 at 6.65 Å", "energy_meV_per_magnetic_atom": -11.8}, {"order": "parallel spins", "energy_meV_per_magnetic_atom": 0}]}, "ground_state": {"method": "r²SCAN", "program": "dft", "energy_above_hull_meV_per_atom": 88}, "notes_on_the_results": {"notes": ["By their coarse meshes of k-points, the list's energies can be several meV off.", "The crystal lies 88 meV per atom above another structure of this formula, one built by analogy with a form of CsNb₂S₄, in space group Pnnm.", "Spins are opposed in all of the Ni–Ni pairs at 3.40 Å. The spins form alternating (110) layers, 3.3 Å apart.", "This is the lowest state found from ten collinear starts. The list's distances and energies, per Ni, are from rougher runs with fewer k-points, on the structure relaxed from parallel spins. With the two compared states relaxed and with the full k-points, this state lies 29 meV per Ni below parallel spins. The list leaves out further states, from −11.0 up.", "In its magnetic order, a distortion strains the crystal by up to 0.3%, which is averaged out in the structure that is given."]}}